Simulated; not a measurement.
{"formula": "Ba2YWO6", "space_group": "P4_2/m", "property": "lattice thermal conductivity", "of": {"temperature_K": 300}, "method": {"name": "the phonons' Boltzmann equation with three-phonon, four-phonon and isotope scattering but none by spins, and wave-like tunnelling between branches, on forces from r²SCAN+U", "program": "The DFT code, phono3py 4.13 and FourPhonon 1.3, with our own scripts for the force constants", "known_error": "Our test against measurement left out runs that failed such a check."}, "notes": ["The crystal is taken as perfectly ordered, and any mixing of its elements on one kind of site, as in a solid solution, would usually lower the conductivity, and greatly if their masses differ widely.", "The forces are those of the ferromagnetic state that was calculated, at 0 K. Heat that the spins carry is left out, and so is their scattering of phonons. That scattering would lower the lattice's part, above all where the spins are disordered. In our test at 300 K, MnF₂, MnO and MnTe, and NiO and Fe₂O₃ with a U, came out at 0.7 to 1.4 times their measured conductivities, but Cr₂O₃ at 3.4 times.", "An element's sites are numbered in the order in which the structure lists them.", "Wavevectors q are in the reciprocal axes of the conventional cell.", "The values leave out spin–orbit coupling.", "The remaining notes are on the crystal's structure and ground state.", "The crystal's structure is within 0.1 Å of space group I4/m.", "The gap in r²SCAN+U may be too narrow, but a U on Mo or W can also open a gap in a crystal that is really a metal.", "The magnetic orders were compared without spin–orbit coupling, which is strong on W, and can change which is lowest.", "r²SCAN+U can choose the wrong magnetic order, or give one to a crystal that really has none.", "A U can give moments to a compound with one d electron that really has none, as it does the metal SrVO₃, and VO₂, whose ions really pair.", "With a U, an order of the d orbitals can distort a crystal far more than it really does."], "caution": "Some of these results are doubtful; see the notes after them.", "structure": {"cell": {"a": 5.934, "c": 8.49}, "sites": [["Ba", "2e", 0, 0, 0.25], ["Ba", "2f", 0.5, 0.5, 0.25], ["Y", "2c", 0, 0.5, 0], ["W", "2d", 0, 0.5, 0.5], ["O", "4i", 0, 0.5, 0.2625], ["O", "4j", 0.2436, 0.2203, 0], ["O", "4j", 0.2885, 0.7533, 0]], "relaxed_in": "r²SCAN+U (U = 3 eV on W)", "starting_structure": "a calculated one from the Materials Project"}, "values": {"conductivity_W_per_m_K": null}, "ground_state": {"method": "r²SCAN+U", "program": "dft", "energy_above_hull_meV_per_atom": 0, "magnetic_order": "ferromagnetic", "kind_of_order_is_decided_in_this_method": false}, "notes_on_the_results": {"notes": ["Those differ slightly, which adds to the error of any difference between the runs, and can by itself fail a check.", "The conductivity isn't settled, since the fitted force constants miss the cubic forces by 34.3%, where the limit is 25%. That is a failure of the fit, which in a magnet or a metal can come of the electrons changing their state as the atoms move.", "The solution itself came to 2.89 W/(m K), as a mean over directions. That and the figures below may be far off, and count as no values. The force constants were fitted to the forces in 36 randomly displaced supercells, with Born charges found by perturbation theory with PBEsol+U, on the crystal as relaxed in that, with a U of 6.2 eV on W.", "By direction, the solution came to 3.03 W/(m K) in the plane of a and b, and 2.60 along c.", "The heat capacity is 2.33 MJ/(m³ K). In displacements as large as classical thermal motion's, the cubic forces are 17% of the harmonic ones. The strongest bonds set that figure, which says little of a loosely held atom. Over all the modes, most of which carry little heat, the phonons' widths are on average 3.3% of their frequencies. Four-phonon collisions make 14% of the scattering of those that carry the heat.", "Half of the heat is carried by phonons below 72 cm⁻¹, and nine tenths below 214, in a spectrum that reaches 812 and whose widest gap runs from 416 to 466. Half is carried by free paths of over 7.1 nm, in modes that hold 2.4% of the heat capacity. Half is carried by phonons that are faster than 2.4 km/s, and half by those that live longer than 3.8 ps. These medians follow whichever modes still carry the heat, so more scattering can raise them.", "By frequency, in steps of 50 cm⁻¹ from zero, the shares of the heat are 31, 29, 23, 6, 3, 3 and 2%, with 4% above 350. By branch, counted from the lowest at each wavevector, the first 6 carry 18, 17, 16, 3, 1 and 1%, and the other 54 together 45%.", "These are the 8 modes with the largest shares of the heat on this mesh of 405 wavevectors, each with its number of equivalent wavevectors, its frequency, speed and lifetime, and their joint share: branch 3 at q = (1/9, 0, 0), ×4, 34 cm⁻¹, 5.5 km/s, 15 ps, 4.2%; branch 1 at q = (1/9, 0, 0), ×4, 20 cm⁻¹, 3.1 km/s, 39 ps, 3.5%; branch 3 at q = (1/9, 0, 1/5), ×8, 55 cm⁻¹, 4.9 km/s, 7.4 ps, 3.4%; branch 2 at q = (1/9, 0, 0), ×4, 23 cm⁻¹, 3.6 km/s, 19 ps, 2.3%; branch 2 at q = (1/9, 0, 1/5), ×8, 32 cm⁻¹, 3.0 km/s, 12 ps, 2.2%; branch 3 at q = (1/9, 1/9, 0), ×4, 51 cm⁻¹, 5.4 km/s, 8.3 ps, 2.1%; branch 3 at q = (1/9, 1/9, 1/5), ×8, 64 cm⁻¹, 4.5 km/s, 5.9 ps, 2.0%; branch 2 at q = (1/9, 1/9, 0), ×4, 28 cm⁻¹, 3.0 km/s, 24 ps, 1.8%. The modes nearest Γ also stand for the longer waves that the mesh misses, so their shares, and those of the lowest frequencies, depend on the mesh.", "It would be 17% higher without four-phonon scattering, 1% higher with one isotope of each element, and 2% lower by relaxation times, which treat every collision as resisting the flow. Tunnelling between modes gives 17% of it, or 0.50 W/(m K), which is left out of the shares of the heat above. Our own correction for the longest sound waves, which phono3py's mesh samples poorly, gives 9% of the conductivity. In grains of 100 nm, whose walls scatter every phonon, it is 2.49 W/(m K), or 86% as much. That includes 0.50 W/(m K) of tunnelling, which was calculated again with the walls' scattering added to the modes' widths. Of the heat in those grains, tunnelling aside, half is carried below 90 cm⁻¹ and nine tenths below 246, and the lowest three branches carry 43%. With tunnelling, the conductivity within such a grain is 2.58 W/(m K) along a, 2.58 along b and 2.30 along c. Tunnelling isn't calculated again for the mean values without four-phonon scattering and with one isotope of each element, but is held at 0.50 W/(m K).", "By the fitted force constants, the lowest optical mode at Γ is 63 cm⁻¹, with 98% of its kinetic energy on O (49% on O1 and 27% on O2); and the lowest mode of the waves that double the cell, at Z, is 50 cm⁻¹, moving the atoms mostly perpendicular to c, with 60% of its kinetic energy on Ba (33% on Ba2 and 27% on Ba1), 19% on W and 11% on Y. A mode can be low because its atoms are heavy, so these shares needn't show which atom is held most loosely.", "A separate calculation of its harmonic spectrum, by frozen waves, found no imaginary mode at its own wavevectors.", "The remaining notes are on the crystal's structure and ground state.", "The crystal's relaxation began in space group Pn-3 with 40 atoms in the primitive cell, and didn't keep that symmetry.", "The lowest calculated mixture of competing phases rests on the fitted energy of W, with which that metal's compounds are usually off by 0.1 eV for each of its atoms, and seldom by over 0.3. Alloys and other metal-rich compounds of W are left out in r²SCAN+U, and one of them might lower the mixture.", "The magnetic order is undecided, since the lowest states are too close to rank with confidence.", "The gap depends on the order: in r²SCAN+U and on the same k-points, another state, with opposed spins and no net moment, has a gap that is 0.21 eV wider."]}, "run_times": {"this_property": ["Drawing of randomly displaced supercells: 3 s on 4 vCPUs (Intel Xeon).", "r²SCAN+U single point, 22 runs (spin-polarised): from 1.9 min (160 atoms, 2 k-points) to 9.8 min (200 atoms, 4 k-points) on 16 vCPUs, summing to 1.7 h.", "r²SCAN+U single point, 8 runs (spin-polarised): from 6.4 min (160 atoms, 2 k-points) to 11 min (120 atoms, 4 k-points) on 4 vCPUs (Intel Xeon), summing to 68 min.", "r²SCAN+U single point, 8 runs (spin-polarised): from 7 s (160 atoms, 2 k-points) to 26 s (200 atoms, 2×2×2 k-mesh) on one H100 GPU, summing to 1.7 min.", "r²SCAN+U single point, 2 runs (200 atoms, 2 k-points, spin-polarised): 24 to 25 min each on 16 vCPUs (AMD EPYC).", "PBEsol+U single point, 3 runs (spin-polarised): from 31 s (20 atoms, 150 k-points) to 67 s (40 atoms, 3×3×3 k-mesh) on 4 vCPUs (Intel Xeon 6975P-C), summing to 2.4 min.", "PBEsol+U search for the lowest filling of the orbitals (40 atoms, 4 k-points, spin-polarised, light settings): 11 min on 4 vCPUs (Intel Xeon 6975P-C).", "PBEsol+U relaxation (40 atoms, 3×3×3 k-mesh, spin-polarised, 10 steps): 5.6 min on 4 vCPUs (Intel Xeon Platinum 8488C).", "PBEsol+U relaxation (40 atoms, 96 k-points, spin-polarised, 2 steps): 32 s on 16 vCPUs (Intel Xeon 6975P-C).", "PBEsol+U single point with band energies, 2 runs (20 atoms, 150 k-points, spin-polarised): 51 s (bands at 54 k-points) and 57 s (bands at 21 k-points) on 4 vCPUs (Intel Xeon).", "PBEsol+U DFPT permittivity and Born charges with their ground state (20 atoms, 72 k-points, further k-points of its own for the field's response, spin-polarised): 80 s on 16 vCPUs (AMD EPYC).", "phono3py and FourPhonon, phonon Boltzmann transport with three-phonon scattering and randomly sampled four-phonon processes, after a fit of force constants to given forces (20 atoms, 405 three-phonon q-points): 6.6 min on 16 vCPUs (AMD EPYC).", "Together these used 49 vCPU-hours and 1.7 min of an H100."]}}